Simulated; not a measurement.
{"formula": "Na2MnCr2Se6", "space_group": "C2/m", "property": "refractive index and optical absorption", "method": {"name": "r²SCAN by independent particles, moved to HSE06's gap, without excitons, local fields, phonons or spin–orbit coupling", "program": "dft", "known_error": "We have no test on magnets, and in our tests on 54 other crystals with direct gaps over 1.2 eV, it missed the refractive index measured below the gap by 3% on average."}, "notes": ["In a magnet one shift for all transitions is crude, and those within an ion's own shell, which colour many such crystals, are missing.", "HSE06 can open a false gap in a magnetic chalcogenide, pnictide or intermetallic compound of V, Cr, Fe, Co or Ni that is really a metal, or make a real gap far too wide: in one of our tests three times the measured one.", "The onsets share the error of HSE06's gap. In our tests on 44 magnetic insulators of 3d metals, HSE06 missed the measured gap, mostly an edge of absorption, by 0.7 eV on average, and was usually too wide.", "Coordinates of k are in the reciprocal axes of the conventional cell.", "The remaining notes are on the crystal's structure and ground state.", "r²SCAN can choose the wrong magnetic order, or give one to a crystal that really has none."], "caution": "The crystal's structure or ground state is in some doubt; see the notes after the results.", "structure": {"cell": {"a": 6.389, "b": 11.05, "c": 7.239, "beta": 106.98}, "sites": [["Na", "4g", 0, 0.1656, 0], ["Mn", "2c", 0, 0, 0.5], ["Cr", "4h", 0, 0.3323, 0.5], ["Se", "4i", 0.2633, 0, 0.3011], ["Se", "8j", 0.2307, 0.1645, 0.6985]], "relaxed_in": "r²SCAN", "starting_structure": "a calculated one, made by putting other elements into a structure from the Materials Project or the Crystallography Open Database and relaxing it with the learned potential PET-OMat"}, "values": {"refractive_index_at_long_wavelengths": 3.33, "electronic_permittivity": 11.1, "refractive_index_at_589_nm": 3.28, "refractive_index_at_589_nm_by_polarisation": {"along c": 2.91, "perpendicular to the bc plane": 3.46, "along b": 3.48}, "birefringence_at_long_wavelengths": 0.734, "birefringence_at_589_nm": 0.576, "abbe_number": null, "onset_of_direct_absorption_at_1_per_μm_eV": 0.7, "onset_above_band_gap_eV": 0.4, "onset_of_direct_absorption_at_10_per_μm_eV": 1.21, "direct_absorption_at_589_nm_per_μm": 21, "efficiency_of_an_ideal_solar_cell_0.5_μm_thick_by_direct_absorption_percent": 4.4}, "ground_state": {"method": "r²SCAN", "program": "dft", "energy_above_hull_meV_per_atom": 3, "magnetic_order": "ferromagnetic", "kind_of_order_is_decided_in_this_method": false}, "notes_on_the_results": {"notes": ["Every transition is moved up by 0.12 eV, which makes the least direct gap 0.59 eV, as in HSE06. The band gap in HSE06 is 0.30 eV, and without phonons nothing is absorbed between the two.", "The transition across r²SCAN's least direct gap, at a point near k = (0.12, 0, 0.28), is forbidden or nearly so: its Kane energy 2|p|²/m is under 0.01 eV. The first transition at that point whose mean Kane energy is 1 eV or more lies 1.27 eV higher.", "Some polarisation reaches 1 per μm at 0.67 eV, and at 0.88 eV all of them do, a spread of 0.22 eV. The first polarisation lies nearly perpendicular to the bc plane and the last at 4° from c, 77° apart.", "Up to 8 eV, the mean ε₂, smoothed by 0.1 eV, has a peak of 9.4 at 2.5 eV.", "Light of 589 nm lies above the direct gap, so the index there is the real part of a complex one, which we haven't tested and which can change fast with the wavelength. The mean index doesn't rise from 656 nm to 486, where it is 3.15 and 2.74, so it has no Abbe number.", "Sunlight (AM1.5G) offers 68.9 mA/cm² above the band gap of 0.30 eV, of which a film 500 nm thick on a mirror, with no reflection at its front, absorbs 59.7 by direct transitions. With only the radiative loss of a perfect absorber with that gap, a film's efficiency would be 4.4%.", "The remaining notes are on the crystal's structure and ground state.", "The magnetic order is undecided, since the lowest states are too close to rank with confidence.", "The gap depends on the order: in r²SCAN and on the same k-points, another state, with opposed spins and no net moment, has a gap that is 0.14 eV wider.", "Calculated moments can open a gap as narrow as this crystal's in one that is really a metal, as r²SCAN's do in TaSe₂, though a real gap may also be wider."]}, "run_times": {"this_property": ["HSE06 single point with band energies, 4 runs (11 atoms, 30 k-points, spin-polarised): from 74 s (bands at 7 k-points) to 1.8 min (bands at 10 k-points) on 16 vCPUs (Intel Xeon), summing to 5.7 min.", "PBEsol+U single point, 6 runs (11 atoms, 12 k-points, spin-polarised): 9 to 17 s each on 4 vCPUs (Intel Xeon), summing to 77 s.", "PBEsol+U search for the lowest filling of the orbitals (11 atoms, 12 k-points, spin-polarised, light settings): 17 s on 4 vCPUs (Intel Xeon).", "r²SCAN single point with independent-particle optics (11 atoms, 192 k-points, 145 bands, k·p interpolation between the k-points, spin-polarised): 2.3 min on 16 vCPUs (Intel Xeon).", "r²SCAN single point with independent-particle optics (11 atoms, 192 k-points, 1 k-point for the optics, 30 empty bands, spin-polarised): 1.7 min on 16 vCPUs (Intel Xeon).", "Together these used 2.7 vCPU-hours."]}}